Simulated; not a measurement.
{"formula": "Hf4NiN2", "space_group": "Cmcm", "property": "relaxed structure and formation energy", "method": {"name": "r²SCAN", "program": "dft", "known_error": "On compounds other than oxides and halides in our tests, it missed measured formation enthalpies by 0.06 eV per atom and volumes by 1.6% on average. Its competing phases and elements may have used any of our builds. Put on one zero, their energies agreed within 0.13 meV per atom in nine of ten, but about one magnetic run in fifty ended in another state."}, "notes": ["A learned potential took the relaxation's first steps, and DFT finished it. No distortion of lower symmetry was looked for, except any that an order of spins or orbitals brings, so the crystal may be unstable against one.", "The values with spin–orbit coupling rest on a further run, with no atom moved. All the others leave it out.", "The hull is built from a list of measured and predicted phases of these elements, in the same method. Most of those were relaxed by a learned potential and then loosely by DFT, which in a few left the potential's cell as it was.", "In our tests the cohesive energies of 22 transition metals missed by 0.4 eV per atom on average, and a compound carries its elements' errors in proportion.", "The states at the Fermi level are averaged over about 0.1 eV.", "A label such as Hf1 counts that element's sites, in the structure's order.", "The formation energy is relative to hcp Hf, ferromagnetic fcc Ni and N₂ molecules.", "Our list of phases has no other structure of this formula, so none was compared."], "structure": {"cell": {"a": 3.252, "b": 10.84, "c": 11.457}, "sites": [["Hf", "4a", 0, 0, 0], ["Hf", "4c", 0, 0.4322, 0.25], ["Hf", "8f", 0, 0.2672, 0.6119], ["Ni", "4c", 0, 0.1134, 0.25], ["N", "8f", 0, 0.3657, 0.0596]], "relaxed_in": "r²SCAN", "before_relaxation": {"source": "a calculated one from the Alexandria database", "space_group": "Cmcm", "cell": {"a": 3.268, "b": 10.855, "c": 11.504}, "sites": [["Hf", "4a", 0, 0, 0], ["Hf", "4c", 0, 0.4319, 0.25], ["Hf", "8f", 0, 0.2671, 0.6113], ["Ni", "4c", 0, 0.1135, 0.25], ["N", "8f", 0, 0.366, 0.0603]]}}, "values": {"formation_energy_eV_per_atom": -1.32, "energy_above_hull_meV_per_atom": 0, "cohesive_energy_eV_per_atom": 6.99, "band_gap_eV": 0.0, "states_at_fermi_level_per_eV_per_atom": 0.48, "unenhanced_sommerfeld_coefficient_mJ_per_K2_per_mol_of_atoms": 1.14, "density_g_per_cm3": 13.17, "volume_Å3_per_atom": 14.42, "magnetic_order": "none", "formation_energy_with_spin_orbit_eV_per_atom": -1.32, "band_gap_with_spin_orbit_eV": 0.0, "states_at_fermi_level_with_spin_orbit_per_eV_per_atom": 0.49, "dimensions_of_bonding": 3, "is_polar": false, "nearest_neighbours_Å": {"Hf–N": 2.24, "Hf–Ni": 2.55}, "neighbours": {"Hf1": "4 N at 2.29 Å, 2 Ni at 3.12 Å and 12 Hf at 3.17 to 3.37 Å", "Hf2": "2 N at 2.30 Å (143° apart), 2 Ni at 2.55 Å and 10 Hf (4 at 3.13, 2 at 3.25 and 4 at 3.37 Å)", "Hf3": "3 N (1 at 2.24 and 2 at 2.25 Å), 2 Ni at 2.61 Å and 10 Hf at 3.06 to 3.26 Å", "Ni": "8 Hf (2 at 2.55, 4 at 2.61 and 2 at 3.12 Å)", "N": "6 Hf at 2.24 to 2.30 Å [NHf₆ octahedron, angles 86 to 95°]"}, "shortest_distances_of_other_pairs_Å": {"Ni–Ni": 3.25}, "lowest_mixture_of_other_formulas": [{"formula": "Hf3NiN", "space_group": "Cmcm", "share_of_atoms": 0.714, "formation_energy_eV_per_atom": -1.08, "structure_is_from": "Alexandria"}, {"formula": "HfN", "space_group": "P6_3/mmc", "share_of_atoms": 0.286, "formation_energy_eV_per_atom": -1.918, "structure_is_from": "OQMD"}], "energy_above_that_mixture_meV_per_atom": 0}, "notes_on_the_results": {"notes": ["Through its 4 N, Hf1 shares edges with 4 Hf, and corners with 12 Hf (Hf–N–Hf 92 to 178°). Through its 2 N, Hf2 shares corners with 10 Hf (Hf–N–Hf 87 to 170°). Through its 3 N, Hf3 shares edges with 3 Hf, and corners with 9 Hf (Hf–N–Hf 87 to 178°). That count leaves out Ni.", "The HfN in the mixture lies 39 meV per atom below a measured form, which is in space group Fm-3m (COD 1539063).", "The relaxed crystal is itself among the listed phases, one from Alexandria.", "No lower state came from starting with parallel or opposed spins."]}, "run_times": {"relaxation_and_ground_state": ["The learned potential PET-OMat, first guess at the structure, which DFT may not use (14 atoms): 9 s on 4 vCPUs (AMD EPYC).", "r²SCAN single point, 5 runs (14 atoms): from 13 s (192 k-points, light settings) to 78 s (225 k-points, spin-polarised, light settings) on 4 vCPUs, summing to 3.8 min.", "r²SCAN single point, 7 runs (light settings): from 7 s (14 atoms, 225 k-points) to 57 s (28 atoms, 96 k-points, spin-polarised) on 16 vCPUs (AMD EPYC), summing to 3.5 min.", "r²SCAN relaxation (14 atoms, 192 k-points, 6 steps): 36 s on 4 vCPUs (AMD EPYC 9R45).", "r²SCAN relaxation (14 atoms, 450 k-points, 4 steps): 4 s on one H100 GPU.", "r²SCAN single point with band energies (14 atoms, 240 k-points, bands at 206 k-points): 19 s on 16 vCPUs (AMD EPYC).", "r²SCAN single point with density of states (14 atoms, 96 k-points, 768-point k-mesh for the density of states): 51 s on 4 vCPUs (Intel Xeon 6975P-C).", "r²SCAN+SOC single point with density of states (14 atoms, 96 k-points, 768-point k-mesh for the density of states): 58 s on 16 vCPUs (AMD EPYC).", "Together these used 98 vCPU-minutes and 4 s of an H100."]}}